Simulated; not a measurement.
{"formula": "Ni2RuInB", "space_group": "P4/mmm", "property": "electric field gradients and quadrupole couplings", "method": {"name": "r²SCAN", "program": "our DFT code", "known_error": "In our tests on 74 crystals, 83 quadrupole couplings of various elements lay typically 10% from the measured ones, and within 25% four times in five, though small ones can be far off."}, "notes": ["The gradients are for atoms at rest. Vzz is the tensor's principal value of largest size. A coupling is the size of eQVzz/h, for the isotope's tabulated quadrupole moment Q (Stone, IAEA, INDC(NDS)-0833, 2021).", "Spin–orbit coupling is left out, which can move the gradients at and beside In. In our tests it moved some heavy elements' by next to nothing, and Bi's in Bi₂Se₃ by over half.", "The gradient at Ni is less sure than the known error says. In our repeats of gradients over 0.3 × 10²¹ V/m² that passed our other checks, our DFT code's and VASP's sizes differed by over a quarter at 17 of 48 sites of Ni and 12 of 44 of Ir, against 4% of all others."], "caution": "Some of these results are doubtful; see the notes after them.", "values": {"sites": {"Ni": {"Vzz_1e21_V_per_m2": 1.99, "asymmetry": 0.85, "isotope": "61Ni", "quadrupole_coupling_size_MHz": 7.81, "highest_NQR_line_MHz": 4.35}, "Ru": {"Vzz_1e21_V_per_m2": -8.53, "asymmetry": 0.0, "isotope": "101Ru", "quadrupole_coupling_size_MHz": 94.8, "highest_NQR_line_MHz": 28.4}, "In": {"Vzz_1e21_V_per_m2": 8.91, "asymmetry": 0.0, "Vzz_axis": "along c", "isotope": "115In", "quadrupole_coupling_size_MHz": 166, "highest_NQR_line_MHz": 27.7}, "B": {"Vzz_1e21_V_per_m2": -0.28, "asymmetry": 0.0, "isotope": "11B", "quadrupole_coupling_size_MHz": 0.274, "highest_NQR_line_MHz": 0.137}}}, "structure": {"cell": {"a": 3.913, "c": 4.043}, "sites": [["Ni", "2e", 0, 0.5, 0.5], ["Ru", "1a", 0, 0, 0], ["In", "1c", 0.5, 0.5, 0], ["B", "1b", 0, 0, 0.5]], "relaxed_in": "r²SCAN", "starting_structure": "a calculated one from the Alexandria database"}, "ground_state": {"method": "r²SCAN", "program": "our DFT code", "energy_above_hull_meV_per_atom": 52, "magnetic_order": "none"}, "notes_on_the_results": {"notes": ["By Löwdin's projections, In's p orbital along the axis of Vzz holds 0.72 electrons, and the two across it 0.75 each on average. These counts move charge from anions to cations, so they compare only between sites with like neighbours, and to about 0.03 electron. In our tests an imbalance of under 0.2 electron followed the gradient poorly.", "At Ni, Ru and B, a coarser mesh of k-points may change the gradient by up to a quarter, or by 0.04 × 10²¹ V/m² where it is small.", "Where the asymmetry is near 1, Vzz's sign and axis say little."]}, "run_times": {"this_property": ["Our DFT code, r²SCAN single point with electric field gradients, 2 runs (5 atoms): 18 s (2,816 k-points) and 26 s (6,300 k-points) on 4 vCPUs (AMD EPYC).", "Our DFT code, r²SCAN single point (5 atoms, 1,400 k-points): 13 s on 4 vCPUs (AMD EPYC).", "Together these used 3.8 vCPU-minutes."]}}